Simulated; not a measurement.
{"material": "amorphous SiO₂/largely crystalline HfO₂ with an oxide layer of 75% Ge and 25% In", "family": "dipole layers between amorphous silica and largely crystalline hafnia", "design": {"dopant": "In", "codopant": "Ge", "share": 75}, "added_cations_1e14_per_cm2": {"Ge": 5.44, "In": 1.81}, "method": "Learned potentials made this structure. NEP89 quenched the two films, and PET-MAD relaxed them, and then, with every mass set to 25 u, melted the middle of the stack at 5000 K, held it at 3200 K for 4.5 ps, cooled it to 1400 K in 9 ps and then to 100 K, and relaxed it. r²SCAN at 500 eV (PAW, Γ point, dipole correction) then relaxed it for up to 12 steps, towards 0.12 eV/Å. Atoms tagged 0 stayed where the potentials put them, and those tagged 2 moved as one body. The undoped stacks' and crystalline oxides' values were calculated beforehand in the DFT code, with the same PAW files. A threshold shift is the vacuum step of a blank, which is the same stack with a layer of HfO₂, less this stack's.", "check_against_measurements": "This method missed its check: for six elements, differences between mean shifts were 0.32 V off, where 0.25 was allowed and predicting no change gives 0.44. That supports a large change's direction, and not its size. The other quantities are unchecked. No measured shift was compared for Ge. No measured shift was compared for In.", "limits": "There is no silicon channel, gate metal or fixed charge, and the layer was put at the interface by hand. The potentials have no explicit long-range electrostatics. PET-MAD's energies favour large dipoles more than r²SCAN's do, so it probably exaggerates differences between layers. The slab's free faces can set its gap. The melt's height is fixed by an assumed volume for each oxide, which the added thickness mostly repeats.", "note": "This is one small glass. Its step scatters from glass to glass by 0.6 to 1.2 V, depending on the layer, so only the mean of many is a prediction. A state's shares are as the DFT code divides it among the atoms, and another division would give other shares.", "zero_of_the_shifts": "The blank only adds HfO₂ to HfO₂, which should shift nothing, yet its vacuum step lies 0.26 ± 0.05 V from that of the stack with no layer, for an unknown cause. So the zero of these shifts is unsure by about that much, and those from the blank were mostly more negative than the measured ones. This layer's mean shift is negative from the blank and positive from the stack with no layer, so the calculation doesn't show which way it moves a threshold.", "threshold_shift_of_all_cells_V": {"mean": -0.107, "standard_error": 0.071, "cells": 124, "mean_from_the_stack_with_no_layer": 0.168}, "r2SCAN": {"vacuum_step_hafnia_less_silica_eV": -1.294, "slab_gap_eV": 3.207, "highest_filled_state_shares": {"O": 0.95, "Si": 0.0, "Hf": 0.0, "Ge": 0.0, "In": 0.04}, "lowest_empty_state_shares": {"O": 0.53, "Si": 0.01, "Hf": 0.1, "Ge": 0.09, "In": 0.27}, "threshold_shift_V": -0.612, "largest_force_left_eV_per_angstrom": 0.054, "dopants": {"Ge": {"effective_coordination_number": 4.22, "oxygen_bond_angstrom": 1.781, "share_of_its_oxygens_on_Si": 0.32, "share_of_its_oxygens_on_Hf": 0.55}, "In": {"effective_coordination_number": 4.15, "oxygen_bond_angstrom": 2.11, "share_of_its_oxygens_on_Si": 0.25, "share_of_its_oxygens_on_Hf": 0.5}}, "Si_O_Si_bridges": 43, "oxygens_on_one_Si": 10, "O_O_bonds": 0}, "structure_from_the_learned_potentials": {"cell_angstrom": [10.5, 10.5, 29.0], "elements": "O O O O O Si O Si O O O O Si O Si O Si O Si O O O O Si O Si Si Si O Si O O O Si O Si Si O Si Si O O Si O O Si O Si O O O O O O O Si Si O O O O Si O O O O O O Si O O Si O Hf O O O O Hf Hf O O Hf O O Hf O O Hf O Hf O O O O O Hf O Hf O O O O O O O Hf O O O Hf Hf Hf O O Hf O Hf Hf O O O Hf Hf Hf O O O O O O Hf Hf Hf O O Hf O O O O O O Hf O O O Ge O O Ge In O Ge O O In O O O O Ge Ge O O Ge O", "tags": "00010111010101100110000000010110111000000010110111001100010111111011110112222121121122112121222212112222122121122112121222111122211211121111121211111111111111111111111", "positions_angstrom": [[1.98, 3.914, 7.843], [7.871, 2.614, 7.961], [5.545, 5.747, 6.465], [4.699, 7.714, 9.9], [4.013, 0.08, 5.885], [1.742, 1.949, 11.702], [4.187, 5.17, 10.789], [0.874, 4.694, 11.567], [9.98, 6.447, 5.083], [2.344, 9.553, 16.554], [4.756, 4.007, 8.232], [3.192, 2.577, 11.272], [0.583, 4.335, 8.572], [6.705, 9.398, 10.084], [3.91, 8.401, 11.141], [0.914, 9.46, 8.822], [7.845, 2.907, 6.346], [0.584, 3.107, 11.646], [2.073, 10.419, 9.446], [8.814, 4.104, 5.825], [8.344, 1.584, 5.51], [6.611, 7.559, 8.142], [1.002, 4.284, 5.429], [5.262, 9.753, 6.501], [1.362, 9.98, 6.309], [8.335, 0.04, 6.033], [10.143, 5.045, 5.924], [8.417, 1.322, 11.97], [5.351, 8.254, 5.877], [5.418, 5.484, 14.928], [8.146, 2.689, 12.785], [2.798, 0.661, 8.136], [8.411, 6.715, 10.757], [6.061, 10.093, 11.397], [5.042, 0.756, 10.971], [9.176, 7.733, 5.722], [5.084, 4.227, 6.663], [10.095, 8.07, 7.018], [2.203, 3.553, 6.255], [0.196, 9.522, 7.374], [6.27, 3.27, 6.095], [4.989, 9.603, 8.088], [4.747, 2.258, 11.407], [9.394, 0.018, 7.288], [8.581, 1.548, 10.375], [5.172, 4.491, 9.697], [2.123, 1.965, 5.95], [3.61, 5.713, 12.207], [7.251, 0.224, 12.266], [6.445, 5.45, 9.486], [6.756, 10.362, 6.372], [8.835, 9.25, 5.104], [3.198, 7.271, 12.024], [5.065, 9.038, 12.121], [10.26, 2.956, 8.745], [2.582, 0.539, 6.537], [6.294, 7.138, 6.595], [2.944, 9.478, 10.444], [7.734, 7.048, 5.914], [4.589, 5.562, 13.524], [8.549, 4.124, 10.133], [7.606, 5.337, 10.582], [6.6, 4.269, 14.707], [2.228, 4.938, 12.434], [1.386, 0.966, 10.462], [10.331, 5.324, 7.526], [5.659, 3.105, 10.38], [0.923, 5.08, 9.982], [8.768, 2.757, 9.301], [6.86, 4.989, 11.987], [3.7, 4.014, 5.847], [5.778, 8.566, 9.052], [8.571, 4.754, 19.946], [1.798, 7.378, 22.389], [5.296, 0.695, 23.917], [0.048, 1.009, 22.091], [5.295, 3.502, 23.855], [2.693, 4.595, 17.965], [8.799, 2.128, 22.384], [5.876, 0.972, 18.6], [7.458, 10.371, 18.789], [1.796, 0.696, 23.912], [3.38, 3.524, 19.749], [2.41, 10.414, 19.042], [5.3, 8.755, 23.863], [5.299, 7.379, 22.394], [4.578, 5.107, 16.237], [9.208, 7.898, 17.163], [3.549, 10.044, 23.488], [0.444, 2.804, 18.187], [0.05, 10.046, 23.487], [1.308, 6.958, 16.907], [3.548, 1.01, 22.097], [8.799, 5.943, 23.914], [5.294, 5.942, 23.917], [7.052, 8.787, 21.912], [0.351, 0.989, 19.331], [0.048, 6.262, 22.095], [8.16, 7.404, 15.377], [7.099, 5.112, 17.902], [1.797, 5.942, 23.91], [3.548, 6.262, 22.094], [1.794, 3.502, 23.85], [7.048, 6.263, 22.102], [3.243, 2.264, 18.124], [3.542, 3.532, 21.9], [0.046, 4.791, 23.479], [5.252, 7.601, 20.327], [0.048, 8.782, 21.909], [9.072, 5.453, 16.307], [10.456, 3.968, 19.902], [3.544, 4.792, 23.481], [5.297, 2.128, 22.388], [9.333, 2.108, 20.128], [10.463, 10.324, 17.847], [7.049, 10.045, 23.493], [3.661, 7.389, 18.291], [1.797, 2.127, 22.381], [6.891, 8.777, 19.803], [1.801, 8.753, 23.858], [8.797, 3.504, 23.853], [0.043, 3.533, 21.896], [1.9, 6.328, 18.792], [5.259, 6.23, 17.787], [0.482, 8.923, 16.5], [5.168, 10.1, 19.903], [7.046, 3.536, 21.902], [7.048, 1.013, 22.103], [8.8, 8.754, 23.866], [1.099, 4.278, 15.769], [10.357, 7.233, 14.89], [7.046, 4.793, 23.486], [6.778, 3.89, 19.635], [3.581, 8.836, 19.819], [10.488, 5.662, 18.664], [8.803, 0.696, 23.914], [8.605, 6.462, 18.498], [1.715, 2.263, 20.314], [5.306, 2.396, 20.146], [8.544, 7.572, 20.157], [4.996, 4.881, 19.37], [3.557, 8.786, 21.907], [1.908, 7.684, 20.243], [8.799, 7.382, 22.394], [5.303, 2.648, 12.896], [9.199, 2.258, 15.467], [1.98, 1.726, 16.173], [0.299, 5.853, 15.916], [6.2, 6.79, 15.539], [6.741, 7.586, 18.134], [9.59, 9.597, 13.572], [0.434, 1.69, 14.642], [4.704, 0.345, 17.157], [1.874, 3.254, 17.108], [1.845, 4.85, 20.252], [9.685, 0.667, 12.742], [8.06, 3.556, 16.437], [8.089, 6.636, 13.577], [0.283, 10.008, 14.79], [9.952, 8.476, 12.287], [7.023, 2.62, 18.071], [9.22, 6.887, 12.313], [6.734, 3.638, 13.044], [8.236, 9.201, 14.584], [1.829, 1.435, 13.202], [2.96, 0.5, 17.337], [10.263, 5.502, 12.388]]}, "structure_after_r2SCAN": {"cell_angstrom": [10.5, 10.5, 29.0], "elements": "O O O O O Si O Si O O O O Si O Si O Si O Si O O O O Si O Si Si Si O Si O O O Si O Si Si O Si Si O O Si O O Si O Si O O O O O O O Si Si O O O O Si O O O O O O Si O O Si O Hf O O O O Hf Hf O O Hf O O Hf O O Hf O Hf O O O O O Hf O Hf O O O O O O O Hf O O O Hf Hf Hf O O Hf O Hf Hf O O O Hf Hf Hf O O O O O O Hf Hf Hf O O Hf O O O O O O Hf O O O Ge O O Ge In O Ge O O In O O O O Ge Ge O O Ge O", "tags": "00010111010101100110000000010110111000000010110111001100010111111011110112222121121122112121222212112222122121122112121222111122211211121111121211111111111111111111111", "positions_angstrom": [[1.98, 3.914, 7.843], [7.871, 2.614, 7.961], [5.545, 5.747, 6.465], [4.674, 7.719, 9.882], [4.013, 0.08, 5.885], [1.745, 1.941, 11.657], [4.203, 5.166, 10.78], [0.892, 4.688, 11.57], [9.98, 6.447, 5.083], [2.437, 9.562, 16.432], [4.756, 4.007, 8.232], [3.183, 2.565, 11.184], [0.583, 4.335, 8.572], [6.696, 9.385, 10.084], [3.891, 8.404, 11.129], [0.914, 9.46, 8.822], [7.845, 2.907, 6.346], [0.591, 3.104, 11.668], [2.064, 10.424, 9.438], [8.814, 4.104, 5.825], [8.344, 1.584, 5.51], [6.611, 7.559, 8.142], [1.002, 4.284, 5.429], [5.262, 9.753, 6.501], [1.362, 9.98, 6.309], [8.335, 0.04, 6.033], [10.143, 5.045, 5.924], [8.407, 1.3, 11.943], [5.351, 8.254, 5.877], [5.452, 5.482, 14.892], [8.108, 2.669, 12.737], [2.798, 0.661, 8.136], [8.426, 6.715, 10.759], [6.056, 10.076, 11.4], [5.05, 0.751, 10.984], [9.176, 7.733, 5.722], [5.084, 4.227, 6.663], [10.095, 8.07, 7.018], [2.203, 3.553, 6.255], [0.196, 9.522, 7.374], [6.27, 3.27, 6.095], [4.989, 9.603, 8.088], [4.734, 2.257, 11.38], [9.394, 0.018, 7.288], [8.57, 1.534, 10.349], [5.19, 4.485, 9.692], [2.123, 1.965, 5.95], [3.618, 5.719, 12.19], [7.261, 0.188, 12.259], [6.459, 5.445, 9.474], [6.756, 10.362, 6.372], [8.835, 9.25, 5.104], [3.166, 7.263, 11.988], [5.057, 9.017, 12.11], [10.26, 2.956, 8.745], [2.582, 0.539, 6.537], [6.294, 7.138, 6.595], [2.938, 9.506, 10.454], [7.734, 7.048, 5.914], [4.611, 5.594, 13.498], [8.554, 4.121, 10.134], [7.616, 5.342, 10.577], [6.622, 4.266, 14.664], [2.253, 4.919, 12.431], [1.345, 0.976, 10.421], [10.331, 5.324, 7.526], [5.676, 3.098, 10.372], [0.933, 5.068, 9.984], [8.767, 2.756, 9.298], [6.865, 5.006, 11.981], [3.7, 4.014, 5.847], [5.769, 8.561, 9.048], [8.674, 4.731, 19.877], [1.895, 7.349, 22.299], [5.393, 0.666, 23.827], [0.145, 0.98, 22.001], [5.392, 3.473, 23.765], [2.792, 4.58, 17.891], [8.896, 2.099, 22.294], [5.966, 0.951, 18.485], [7.549, 10.362, 18.695], [1.893, 0.666, 23.822], [3.486, 3.49, 19.661], [2.511, 10.392, 18.925], [5.396, 8.726, 23.773], [5.396, 7.35, 22.304], [4.633, 5.084, 16.203], [9.33, 7.88, 17.12], [3.646, 10.015, 23.398], [0.562, 2.796, 18.096], [0.147, 10.017, 23.397], [1.403, 6.943, 16.826], [3.644, 0.981, 22.007], [8.895, 5.914, 23.824], [5.39, 5.913, 23.827], [7.149, 8.758, 21.822], [0.452, 0.982, 19.221], [0.145, 6.233, 22.005], [8.193, 7.431, 15.38], [7.191, 5.1, 17.847], [1.893, 5.913, 23.82], [3.644, 6.233, 22.004], [1.891, 3.473, 23.76], [7.144, 6.234, 22.012], [3.368, 2.243, 18.027], [3.638, 3.503, 21.81], [0.142, 4.762, 23.389], [5.352, 7.581, 20.223], [0.144, 8.753, 21.819], [9.141, 5.452, 16.234], [10.561, 3.952, 19.823], [3.641, 4.763, 23.391], [5.394, 2.099, 22.298], [9.436, 2.089, 20.032], [10.567, 10.312, 17.75], [7.146, 10.016, 23.403], [3.754, 7.373, 18.208], [1.894, 2.098, 22.291], [6.985, 8.769, 19.71], [1.898, 8.724, 23.768], [8.893, 3.475, 23.763], [0.14, 3.504, 21.806], [1.998, 6.31, 18.707], [5.363, 6.224, 17.727], [0.588, 8.918, 16.404], [5.26, 10.087, 19.797], [7.143, 3.507, 21.812], [7.145, 0.984, 22.013], [8.896, 8.725, 23.776], [1.172, 4.282, 15.694], [10.417, 7.249, 14.83], [7.143, 4.764, 23.396], [6.876, 3.86, 19.561], [3.675, 8.821, 19.729], [10.589, 5.632, 18.573], [8.9, 0.667, 23.824], [8.712, 6.443, 18.446], [1.822, 2.237, 20.221], [5.41, 2.364, 20.057], [8.642, 7.565, 20.083], [5.098, 4.856, 19.305], [3.653, 8.757, 21.817], [2.003, 7.672, 20.156], [8.896, 7.352, 22.304], [5.256, 2.679, 12.871], [9.26, 2.256, 15.389], [2.088, 1.736, 16.072], [0.365, 5.86, 15.843], [6.236, 6.777, 15.521], [6.861, 7.586, 18.032], [9.625, 9.614, 13.537], [0.506, 1.707, 14.588], [4.819, 0.308, 17.027], [1.985, 3.256, 17.015], [1.952, 4.834, 20.166], [9.695, 0.673, 12.696], [8.131, 3.56, 16.355], [8.121, 6.651, 13.587], [0.337, 10.025, 14.728], [9.962, 8.48, 12.26], [7.107, 2.61, 17.979], [9.241, 6.889, 12.311], [6.713, 3.632, 13.002], [8.291, 9.217, 14.578], [1.877, 1.384, 13.136], [3.077, 0.493, 17.22], [10.288, 5.509, 12.383]]}, "run_times": ["melt and quench of 2 cells with the learned potential PET-MAD, 64 runs (167 atoms): 2,345 to 8,513 s each on 4 vCPUs (AMD EPYC, Intel Xeon).", "r²SCAN relaxation, 126 runs (167 atoms): 116 to 744 s each on 16 vCPUs (AMD EPYC, Intel Xeon).", "HSE06 single point, 4 runs (167 atoms): 436 to 985 s each on 16 vCPUs (AMD EPYC, Intel Xeon).", "r²SCAN relaxation (167 atoms): 988 s on 16 vCPUs (Intel Xeon)."]}